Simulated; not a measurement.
{"formula": "Rb3CdCr2Cl9", "space_group": "P-3m1", "property": "relaxed structure and formation energy", "method": {"name": "r²SCAN+U+rVV10 (U = 1 eV on Cr)", "program": "dft", "known_error": "On oxides and halides with a U in our tests, it missed measured formation enthalpies by 0.03 eV per atom and volumes by 2% on average. Its competing phases and elements may have used any of our builds. Put on one zero, their energies agreed within 0.13 meV per atom in nine of ten, but about one magnetic run in fifty ended in another state."}, "notes": ["A learned potential took the relaxation's first steps, and DFT finished it. No distortion of lower symmetry was looked for, except any that an order of spins or orbitals brings, so the crystal may be unstable against one.", "The hull is built from a list of measured and predicted phases of these elements, in the same method. Most of those were relaxed by a learned potential and then loosely by DFT, which in a few left the potential's cell as it was.", "The energies of the metals with a U, and of O₂, F₂ and Cl₂, each have a shift that is fitted to measured formation enthalpies.", "The states at the Fermi level are averaged over about 0.1 eV.", "A label such as Rb1 counts that element's sites, in the structure's order.", "The formation energy is relative to bcc Rb, hcp Cd, Cr's fitted energy and Cl₂'s fitted energy.", "Our list of phases has no other structure of this formula, so none was compared.", "r²SCAN+U+rVV10 can choose the wrong magnetic order, or give one to a crystal that really has none."], "caution": "Some of these results are doubtful; see the notes after them.", "values": {"formation_energy_eV_per_atom": -1.737, "energy_above_hull_meV_per_atom": 18, "band_gap_eV": 0.0, "states_at_fermi_level_per_eV_per_atom": 0.09, "unenhanced_sommerfeld_coefficient_mJ_per_K2_per_mol_of_atoms": 0.21, "density_g_per_cm3": 3.45, "volume_Å3_per_atom": 25.38, "magnetic_order": "ferromagnetic", "kind_of_order_is_decided_in_this_method": true, "net_moment_μB_per_formula_unit": 8.0, "dimensions_of_bonding": 3, "is_polar": false, "nearest_neighbours_Å": {"Cr–Cl": 2.47, "Cd–Cl": 2.59, "Rb–Cl": 3.53}, "neighbours": {"Rb1": "12 Cl (6 at 3.53 and 6 at 3.55 Å) [RbCl₁₂ cuboctahedron]", "Rb2": "12 Cl (6 at 3.55 and 6 at 3.57 Å) [RbCl₁₂ cuboctahedron]", "Cd": "6 Cl at 2.59 Å [CdCl₆ octahedron]", "Cr": "6 Cl at 2.47 Å [CrCl₆ octahedron]", "Cl1": "2 Cr at 2.47 Å (180° apart) and 4 Rb (2 at 3.55 and 2 at 3.57 Å)", "Cl2": "1 Cr at 2.47 Å, 1 Cd at 2.59 Å (Cr–Cl–Cd 180°) and 4 Rb (1 at 3.53, 2 at 3.55 and 1 at 3.57 Å)"}, "lowest_mixture_of_other_formulas": [{"formula": "RbCrCl3", "space_group": "C2/c", "share_of_atoms": 0.667, "formation_energy_eV_per_atom": -1.752, "structure_is_from": "the Materials Project"}, {"formula": "RbCdCl3", "space_group": "Pnma", "share_of_atoms": 0.333, "formation_energy_eV_per_atom": -1.762, "structure_is_from": "the Materials Project"}], "energy_above_that_mixture_meV_per_atom": 18}, "structure": {"cell": {"a": 7.105, "c": 8.709}, "sites": [["Rb", "1a", 0, 0, 0], ["Rb", "2d", "1/3", "2/3", 0.335], ["Cd", "1b", 0, 0, 0.5], ["Cr", "2d", "1/3", "2/3", 0.8415], ["Cl", "3e", 0.5, 0, 0], ["Cl", "6i", 0.1708, 0.8292, 0.6744]], "relaxed_in": "r²SCAN+U+rVV10 (U = 1 eV on Cr)", "before_relaxation": {"source": "a calculated one from the Alexandria database", "space_group": "P-3m1", "cell": {"a": 7.212, "c": 8.844}, "sites": [["Rb", "1a", 0, 0, 0], ["Rb", "2d", "1/3", "2/3", 0.3343], ["Cd", "1b", 0, 0, 0.5], ["Cr", "2d", "1/3", "2/3", 0.8421], ["Cl", "3e", 0.5, 0, 0], ["Cl", "6i", 0.1721, 0.8279, 0.6767]]}}, "notes_on_the_results": {"notes": ["Through its 6 Cl, Cd shares corners with 6 Cr. Through its 6 Cl, Cr shares corners with 3 Cd and 3 Cr (Cr–Cl–Cr 180°). That count leaves out Rb.", "The Cr ions lie on a symmetry axis and, by a rough count from the net moment, may have their d level partly filled, and no run started from a Jahn–Teller distortion that alternates from ion to ion. So r²SCAN+U+rVV10 could have missed a gap that needs such a distortion, or an order of the orbitals or charges.", "Occupations of the d shells' natural orbitals, out of 1 for each spin, with U = 1 eV on Cr: Cr, majority 0.99 × 3, 0.64 × 2 and minority 0.12 × 2, 0.05 × 2, 0.04.", "The electrons with a U may settle in several states, and this is the lowest that a search found in this cell.", "Its Fermi level lies about 0.9 eV above a gap of about 0.8 eV, with 2 electrons between them for every 15 atoms, and about 1.1 eV below a gap of about 0.4 eV, with 2 holes between them for every 15 atoms.", "The crystal comes out as a metal with its U, which suits insulators: a U favours moments, and an order of charges or orbitals that would open a gap can be missed."]}, "run_times": {"relaxation_and_ground_state": ["The learned potential PET-OMat, first guess at the structure, which DFT may not use (15 atoms): 9 s on 4 vCPUs (Intel Xeon).", "r²SCAN+U+rVV10 single point, 13 runs (15 atoms, spin-polarised): from 16 s (18 k-points, light settings) to 2.2 min (36 k-points) on 4 vCPUs (Intel Xeon), summing to 13 min.", "r²SCAN+U+rVV10 single point, 9 runs (spin-polarised): from 11 s (30 atoms, 32 k-points, light settings) to 2.6 min (60 atoms, 80 k-points) on 16 vCPUs, summing to 5.9 min.", "r²SCAN+U+rVV10 search for the lowest filling of the orbitals, 2 runs (15 atoms, 9 k-points, spin-polarised, light settings): 24 s to 5.3 min each on 4 vCPUs (Intel Xeon).", "r²SCAN+U+rVV10 relaxation, 2 runs (spin-polarised): 29 s (15 atoms, 135 k-points, 5 steps) and 3.8 min (60 atoms, 36 k-points, 7 steps) on 16 vCPUs.", "r²SCAN+U+rVV10 single point (15 atoms, 4×4×4 k-mesh, spin-polarised, light settings): 71 s on 4 vCPUs (Intel Xeon).", "r²SCAN+U+rVV10 single point (30 atoms, 32 k-points, spin-polarised, light settings): 48 s on 16 vCPUs (Intel Xeon).", "r²SCAN+U+rVV10 single point with band energies, 2 runs (15 atoms, 288 k-points, spin-polarised): 23 s (bands at 104 k-points) and 33 s (bands at 17 k-points) on 16 vCPUs.", "Together these used 4.5 vCPU-hours."]}}